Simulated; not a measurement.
{"formula": "KCr(PO4)F", "space_group": "Pna2_1", "property": "magnetic ordering temperature, exchange couplings and magnons", "method": {"name": "r²SCAN+U (U = 1 eV on Cr) fit to collinear orders' energies, with a classical Monte Carlo", "program": "The DFT code and UppASD 6.0.2", "known_error": "On oxides and fluorides with a U it was mostly too low, and came within a quarter of the measured ordering temperature for 7 of 9 in our first test but only 1 of 11 in a second, where it gave 0.1 to 2 times the measured one, and it was far too high for a ferromagnetic iodide."}, "notes": ["These values belong to the calculated collinear order, which may well not be the real one, and another order would have others.", "The couplings are from the energies of collinear orders, with the relaxed crystal held. 21 runs were made, in cells of up to 128 atoms. The k-meshes have 8 to 12 points.", "The Curie–Weiss temperature is much rougher than an ordering temperature, and can have the wrong sign where couplings compete.", "A coupling's neighbours are the number of such pairs that an atom of its first site has, on average.", "With the same couplings, quantum spins S would have mean-field and Curie–Weiss temperatures (S + 1)/S times as large as these classical ones.", "With a U the couplings and magnons may still be too strong. Classical spins order too low, which can hide that in the temperature.", "An element's sites are numbered as they come in the structure.", "The remaining notes are on the crystal's structure and ground state.", "In our tests on oxides, the gap in r²SCAN with a U missed measured ones by 0.5 eV on average, and was about as often too wide as too narrow.", "r²SCAN+U can choose the wrong magnetic order, or give one to a crystal that really has none."], "caution": "Some of these results are doubtful; see the notes after them.", "values": {"curie_temperature_K": 7.6, "mean_field_temperature_K": 17, "curie_weiss_temperature_K": 17, "model_keeps_the_order": true, "magnon_bandwidth_meV": null, "mean_spins_with_what_they_induce_μB": {"Cr1": 3.0, "Cr2": 3.0}, "chief_couplings": [{"pair": "Cr1–Cr2", "distance_Å": 3.53, "neighbours": 1, "J_meV": 1.77}, {"pair": "Cr1–Cr2", "distance_Å": 3.53, "neighbours": 1, "J_meV": 1.72}, {"pair": "Cr1–Cr2", "distance_Å": 5.54, "neighbours": 1, "J_meV": -0.21}, {"pair": "Cr1–Cr2", "distance_Å": 5.61, "neighbours": 1, "J_meV": 0.01}, {"pair": "Cr1–Cr2", "distance_Å": 5.68, "neighbours": 1, "J_meV": -0.13}, {"pair": "Cr1–Cr2", "distance_Å": 5.72, "neighbours": 1, "J_meV": 0.05}, {"pair": "Cr1–Cr1", "distance_Å": 6.03, "neighbours": 2, "J_meV": 0.55}, {"pair": "Cr1–Cr1", "distance_Å": 6.34, "neighbours": 2, "J_meV": 0.21}, {"pair": "Cr1–Cr1", "distance_Å": 7.05, "neighbours": 4, "J_meV": 0.0}, {"pair": "Cr2–Cr2", "distance_Å": 6.15, "neighbours": 2, "J_meV": 0.5}, {"pair": "Cr2–Cr2", "distance_Å": 6.15, "neighbours": 2, "J_meV": 0.01}, {"pair": "Cr2–Cr2", "distance_Å": 6.34, "neighbours": 2, "J_meV": -0.01}, {"pair": "Cr2–Cr2", "distance_Å": 6.37, "neighbours": 2, "J_meV": -0.2}]}, "structure": {"cell": {"a": 12.74, "b": 6.339, "c": 10.546}, "sites": [["K", "4a", 0.1045, 0.1989, 0], ["K", "4a", 0.1197, 0.7755, 0.2548], ["Cr", "4a", 0.1149, 0.499, 0.5528], ["Cr", "4a", 0.2473, 0.752, 0.8043], ["P", "4a", 0.0003, 0.3286, 0.3028], ["P", "4a", 0.1826, 0.0023, 0.5526], ["O", "4a", 0.0104, 0.5331, 0.6829], ["O", "4a", 0.0144, 0.4838, 0.4143], ["O", "4a", 0.0955, 0.8135, 0.8229], ["O", "4a", 0.0989, 0.1909, 0.2862], ["O", "4a", 0.1121, 0.1927, 0.5792], ["O", "4a", 0.1126, 0.8095, 0.5238], ["O", "4a", 0.2437, 0.5396, 0.9382], ["O", "4a", 0.2438, 0.456, 0.1655], ["F", "4a", 0.2278, 0.5296, 0.6783], ["F", "4a", 0.2276, 0.4779, 0.4252]], "relaxed_in": "r²SCAN+U (U = 1 eV on Cr)", "starting_structure": "a measured one from the Crystallography Open Database"}, "ground_state": {"method": "r²SCAN+U", "program": "dft", "energy_above_hull_meV_per_atom": 0, "magnetic_order": "ferromagnetic", "kind_of_order_is_decided_in_this_method": false}, "notes_on_the_results": {"notes": ["They are fitted to E = −Σ J e·e over pairs of unit vectors, so a positive J favours parallel spins. There are 16 couplings, out to 7.1 Å, which take in those of longer bonds. Of the couplings, 2 are too small to tell from none, and taken as none. The fit has no separate term for one bond within that reach, at 7.12 Å, so its coupling is either missing or taken in by others. The fit misses the energies by 0.00 meV per spin, where those energies span 4.3 meV per spin.", "All of one atom's couplings add up to: Cr1 +4.74, Cr2 +3.81 meV.", "This order isn't quite stable in the model, but cooling it in UppASD finds nothing that is lower by a thousandth of its energy.", "In one direction its order has next to no stiffness, since its layers or chains are hardly coupled or since couplings cancel, and a lone layer or chain of such spins never quite orders. So the Monte Carlo's figure is only an estimate: the temperature at which the order spreads across the finite sample that was simulated, or across one of its layers. Whether and where the real crystal orders would depend on its anisotropy and on quantum fluctuations, which are left out.", "Since this order isn't stable in the model, it has no magnons.", "The remaining notes are on the crystal's structure and ground state.", "The magnetic order is undecided, since the lowest states are too close to rank with confidence.", "The gap depends on the order: in r²SCAN+U and on the same k-points, another state, with opposed spins and no net moment, has a gap that is 0.10 eV wider."]}, "run_times": {"this_property": ["r²SCAN+U single point, 21 runs (spin-polarised): from 25 s (64 atoms, 12 k-points) to 96 s (128 atoms, 8 k-points) on 16 vCPUs, summing to 15 min.", "UppASD, classical Heisenberg Monte Carlo temperature scan with the model's ground state (8 spins and 56 couplings per cell, supercells of some thousands of spins): 31 s on 16 vCPUs (Intel Xeon).", "Together these used 4.2 vCPU-hours."]}}